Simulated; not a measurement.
{"formula": "TiOF2", "space_group": "P4/mmm", "property": "band gap", "method": {"name": "HSE06, without phonons or spin–orbit coupling, but for the values that name the coupling", "program": "dft", "known_error": "In our tests on 25 oxides of early transition metals to which it gave 2 to 4 eV, HSE06 missed the measured gap, mostly an edge of absorption, by 0.4 eV on average, and was usually too wide."}, "structure": {"cell": {"a": 3.904, "c": 3.664}, "sites": [["Ti", "1a", 0, 0, 0], ["O", "1b", 0, 0, 0.5], ["F", "2f", 0, 0.5, 0]], "relaxed_in": "r²SCAN", "starting_structure": "a calculated one from the Materials Project"}, "values": {"band_gap_eV": 3.84, "gap_type": "direct", "valence_top_at": "Γ", "conduction_bottom_at": "Γ", "least_direct_gap_eV": 3.84, "band_gap_with_spin_orbit_eV": 3.83}, "measured": ["Measured on TiOF2 (cubic, Pm-3m): band gap 2.97 eV (powder, UV-Vis diffuse reflectance)."], "ground_state": {"method": "r²SCAN", "program": "dft", "energy_above_hull_meV_per_atom": 109, "band_gap_eV": 2.58, "magnetic_order": "none"}, "notes_on_the_results": {"notes": ["The valence bands are as high at X, to within 0.01 eV.", "The gap with spin–orbit coupling is HSE06's, less the 0.01 eV that the coupling takes from the gap in r²SCAN on this structure.", "The remaining notes are on the crystal's structure and ground state.", "The crystal lies 109 meV per atom above another structure of this formula, one from our own calculations in space group P3_121."]}, "run_times": {"this_property": ["HSE06 single point with band energies (4 atoms, 224 k-points, bands at 4 k-points): 6 s on 16 vCPUs (Intel Xeon 6975P-C).", "r²SCAN+SOC single point with band energies (4 atoms, 144 k-points, with a search for the band edges over many further k-points): 10 s on 4 vCPUs (Intel Xeon).", "Together these used 2.3 vCPU-minutes.", "Of these, the runs added for a study of the band edges with spin–orbit coupling (methods run: r²SCAN+SOC) used 40 vCPU-seconds.", "A calculation may also rest on runs that weren't added for it."]}}